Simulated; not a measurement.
{"formula": "InAl2N3", "space_group": "Cmc2_1", "property": "pair of antisites", "of": {"defect": "Al and In on each other's sites", "charge": 0}, "method": {"name": "r²SCAN supercell, relaxed in a fixed cell", "program": "dft", "known_error": "It wasn't checked against measurement; in our tests larger cells changed it by up to 0.52 eV, and may change it by more where the two atoms aren't neighbours or leave their sites."}, "notes": ["Two nearby atoms of unlike elements, from among Al and In, were exchanged in a supercell of 96 atoms that repeats every 11.2 Å, and all atoms were relaxed in the fixed cell.", "Only the neutral defect was calculated, though in a crystal with a gap a charged one may cost less.", "The remaining notes are on the crystal's structure and ground state.", "The gap in r²SCAN is typically 20 to 30% too narrow, by our tests."], "structure": {"cell": {"a": 9.76, "b": 5.612, "c": 5.199}, "sites": [["In", "4a", 0, 0.178, 0], ["Al", "8b", 0.1717, 0.3368, 0.4945], ["N", "4a", 0, 0.2014, 0.5799], ["N", "8b", 0.185, 0.3514, 0.13]], "relaxed_in": "r²SCAN", "starting_structure": "a calculated one from the Materials Project"}, "values": {"energy_to_exchange_two_nearby_atoms_eV": 0.9}, "ground_state": {"method": "r²SCAN", "program": "dft", "energy_above_hull_meV_per_atom": 8, "magnetic_order": "none"}, "notes_on_the_results": {"notes": ["The cheapest pair is Al–In (3.21 Å), whose exchange takes 0.90 eV.", "The mean distance to the atoms that were nearest to each site goes from 1.89 to 2.11 Å with In on Al's site (4 N) and from 2.17 to 1.95 Å with Al on In's site (4 N). The only distance that shortens by 0.4 Å or more, to under 3.6 Å, is N–N, from 3.61 to 3.10 Å.", "The crystal's gap in r²SCAN is 2.75 eV, and the swap leaves no level deep in it, and no free electrons or holes.", "A learned potential (PET-OMat) gave DFT its first guesses, and found no other low minimum by pushing the atoms around this pair, leaving aside any in which it goes back. Also relaxed: Al–In (3.34 Å), at the same energy; Al–In (3.20 Å), 0.05 eV higher; Al–In (3.24 Å), 0.07 eV higher."]}, "run_times": {"this_property": ["The learned potential PET-OMat, relaxations of a supercell with an antisite pair (96 atoms, 4 defect positions): 35 s on 16 vCPUs (Intel Xeon).", "r²SCAN relaxation in a fixed cell, 5 runs (96 atoms, 4 k-points, 4 steps): 16 to 19 s each on 16 vCPUs (AMD EPYC), summing to 85 s.", "r²SCAN single point, 12 runs (96 atoms): from 18 s (4 k-points, spin-polarised) to 57 s (3×3×3 k-mesh) on 16 vCPUs (AMD EPYC), summing to 6.7 min.", "r²SCAN single point, 2 runs (12 atoms): 10 s (32 k-points) and 17 s (216 k-points) on 4 vCPUs (Intel Xeon).", "Together these used 2.4 vCPU-hours.", "Its runs, timed or not, include those on the perfect crystal."]}}